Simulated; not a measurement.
{"formula": "TmHBrCl", "space_group": "P6_3mc", "property": "orbital make-up of the electronic states", "method": {"name": "r²SCAN+rVV10, with Löwdin's projections of the states", "program": "our DFT code", "known_error": "In our tests on 61 crystals, our DFT code and VASP agreed within 0.05 eV on a centre and 1 point on a share nine times in ten, but another choice of orbitals often changes a share by 10 to 60% of itself, and typically moves a centre by 0.1 eV, or by 0.3 for an early metal's d and 0.7 for a metal's p."}, "notes": ["Our DFT code projects the states on free atoms' orbitals, made orthogonal by Löwdin's method, and our own script averages over energy, so counts and shares are approximate.", "A shell's centre is the mean energy of the middle 80% of its filled states, over all its element's atoms, and its marks are the means around their 10% and 90% points. Its count includes its share of the bonds, so a formally empty shell has one too.", "Energies are from the valence-band top, and states are counted down to −12 eV, or −17 for Tm 5d, Br 4p and Cl 3p. A shell may have gaps between its marks, so its centre is a mean and needn't be a level. Weight in a distant band can pull a mark far out, and the centre too.", "The shares of the highest filled and the lowest empty state are means over any states that are degenerate with them. Those within 0.3 eV can differ, since a flatter band nearby can outweigh that state.", "The rest of the states lies in shells that aren't named, such as most elements' outer s, or in no orbital, as between the atoms. Most metals' empty p shells aren't projected on, so their neighbours' counts and shares take in part of that weight.", "The d shell of Tm is wide enough to take in part of the neighbours' states, so its weight in the filled states can be too high.", "These states are calculated without spin–orbit coupling, which would split Br 4p.", "The remaining notes are on the crystal's structure and ground state.", "Tm is calculated as trivalent, with its 4f electrons held in the core, so their moment and levels are left out. Its PAW file is pslibrary's, regenerated with an added f projector that was set by agreement with VASP.", "Tm's empty 4f level may really lie below the conduction band, and narrow the gap.", "The gap in r²SCAN+rVV10 is usually too narrow, unless a real 4f level lies inside it."], "values": {"filled_shells": {"Tm 5d": {"electrons_per_atom": 1.9, "centre_eV": null, "lower_mark_eV": null, "upper_mark_eV": -0.9}, "H 1s": {"electrons_per_atom": 1.2, "centre_eV": -2.37, "lower_mark_eV": -4.6, "upper_mark_eV": -0.6}, "Br 4p": {"electrons_per_atom": 5.3, "centre_eV": -1.98, "lower_mark_eV": -3.6, "upper_mark_eV": -0.9}, "Cl 3p": {"electrons_per_atom": 5.4, "centre_eV": -2.8, "lower_mark_eV": -4.2, "upper_mark_eV": -1.6}}, "shares_within_0.3_eV_of_the_valence_band_top_percent": {"Br 4p": 42, "H 1s": 28, "Cl 3p": 18, "Tm 5d": 10, "the rest": 2}, "shares_within_0.3_eV_of_the_conduction_band_bottom_percent": {"Tm 5d": 73, "Br 4p": 8, "Cl 3p": 6, "H 1s": 1, "the rest": 12}, "shares_of_the_highest_filled_state_percent": {"Br 4p": 38, "H 1s": 33, "Cl 3p": 22, "Tm 5d": 6, "the rest": 2}, "shares_of_the_lowest_empty_state_percent": {"Tm 5d": 65, "H 1s": 6, "Cl 3p": 1, "the rest": 28}}, "structure": {"cell": {"a": 3.692, "c": 13.44}, "sites": [["Tm", "2a", 0, 0, 0], ["H", "2b", "1/3", "2/3", 0.0013], ["Br", "2b", "1/3", "2/3", 0.6421], ["Cl", "2b", "1/3", "2/3", 0.3727]], "relaxed_in": "r²SCAN+rVV10", "starting_structure": "a calculated one from the Open Quantum Materials Database"}, "ground_state": {"method": "r²SCAN+rVV10", "program": "our DFT code", "energy_above_hull_meV_per_atom": 2, "magnetic_order_without_4f_moments": "none"}, "notes_on_the_results": {"notes": ["Part of Tm 5d lies far down, among the s bands, which pull its lower mark down to −11.6 eV, and can pull its centre too, which comes out at −3.14 eV, so neither is given as a value."]}, "run_times": {"this_property": ["Our DFT code, r²SCAN+rVV10 single point with density of states (8 atoms, 192 k-points, 1,445-point k-mesh for the density of states): 11 s on 16 vCPUs (Intel Xeon)."]}}